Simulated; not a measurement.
{"formula": "C10H14CdN4O4", "space_group": "P-1", "property": "orbital make-up of the electronic states", "method": {"name": "r²SCAN+rVV10, with Löwdin's projections of the states", "program": "our DFT code", "known_error": "In our tests on 61 crystals, our DFT code and VASP agreed within 0.05 eV on a centre and 1 point on a share nine times in ten, but another choice of orbitals often changes a share by 10 to 60% of itself, and typically moves a centre by 0.1 eV, or by 0.3 for an early metal's d and 0.7 for a metal's p."}, "notes": ["Our DFT code projects the states on free atoms' orbitals, made orthogonal by Löwdin's method, and our own script averages over energy, so counts and shares are approximate.", "A shell's centre is the mean energy of the middle 80% of its filled states, over all its element's atoms, and its marks are the means around their 10% and 90% points. Its count includes its share of the bonds, so a formally empty shell has one too.", "What a shell has below the lowest energy that is counted, as in the 2s bands of N, O and F, is left out, so its count can be short.", "In our tests against measurement (in arXiv:1505.05245 and arXiv:2007.11150), r²SCAN put the d states of Zn and Cd 1.6 to 3.2 eV too high.", "Energies are from the valence-band top, and states are counted down to −12 eV, or −17 for Cd 4d. A shell may have gaps between its marks, so its centre is a mean and needn't be a level. Weight in a distant band can pull a mark far out, and the centre too.", "The shares of the highest filled and the lowest empty state are means over any states that are degenerate with them. Those within 0.3 eV can differ, since a flatter band nearby can outweigh that state.", "The rest of the states lies in shells that aren't named, such as most elements' outer s, or in no orbital, as between the atoms. Most metals' empty p shells aren't projected on, so their neighbours' counts and shares take in part of that weight.", "The remaining notes are on the crystal's structure and ground state.", "The gap in r²SCAN+rVV10 is typically 20 to 30% too narrow, by our tests."], "structure": {"cell": {"a": 5.13, "b": 7.584, "c": 8.948, "alpha": 67.68, "beta": 89.49, "gamma": 73.84}, "sites": [["Cd", "1a", 0, 0, 0], ["C", "2i", -0.0058, 0.6474, 0.6953], ["C", "2i", 0.0896, 0.7784, 0.7394], ["C", "2i", 0.2041, 0.3964, 0.2026], ["C", "2i", 0.4417, 0.7821, 0.3828], ["C", "2i", 0.4262, 0.1933, 0.7724], ["O", "2i", 0.1981, 0.1615, 0.7783], ["O", "2i", 0.4507, 0.7899, 0.1129], ["N", "2i", 0.041, 0.1883, 0.1397], ["N", "2i", 0.2195, 0.2948, 0.1069], ["H", "2i", 0.058, 0.5924, 0.6022], ["H", "2i", 0.2404, 0.8531, 0.6898], ["H", "2i", 0.2346, 0.7749, 0.3703], ["H", "2i", 0.328, 0.4944, 0.19], ["H", "2i", 0.3488, 0.2807, 0.0192], ["H", "2i", 0.4406, 0.9055, 0.4175], ["H", "2i", 0.4333, 0.354, 0.5199]], "relaxed_in": "r²SCAN+rVV10", "starting_structure": "a measured one from the Crystallography Open Database"}, "values": {"filled_shells": {"Cd 4d": {"electrons_per_atom": 10.0, "centre_eV": -5.94, "lower_mark_eV": -7.0, "upper_mark_eV": -4.1}, "C 2p": {"electrons_per_atom": 2.7, "centre_eV": -4.35, "lower_mark_eV": -8.4, "upper_mark_eV": -0.6}, "O 2p": {"electrons_per_atom": 4.8, "centre_eV": -2.76, "lower_mark_eV": -6.9, "upper_mark_eV": -0.3}, "N 2p": {"electrons_per_atom": 3.4, "centre_eV": -4.69, "lower_mark_eV": -9.7, "upper_mark_eV": -0.6}, "H 1s": {"electrons_per_atom": 0.6, "centre_eV": -5.54, "lower_mark_eV": -9.5, "upper_mark_eV": -3.3}}, "shares_within_0.3_eV_of_the_valence_band_top_percent": {"O 2p": 46, "C 2p": 31, "N 2p": 16, "Cd 4d": 3, "H 1s": 1, "the rest": 3}, "shares_within_0.3_eV_of_the_conduction_band_bottom_percent": {"C 2p": 43, "N 2p": 39, "O 2p": 4, "H 1s": 3, "the rest": 11}, "shares_of_the_highest_filled_state_percent": {"O 2p": 85, "C 2p": 6, "Cd 4d": 5, "H 1s": 2, "N 2p": 1, "the rest": 2}, "shares_of_the_lowest_empty_state_percent": {"C 2p": 41, "N 2p": 32, "O 2p": 7, "H 1s": 6, "the rest": 13}}, "ground_state": {"method": "r²SCAN+rVV10", "program": "our DFT code", "energy_above_hull_meV_per_atom": 172, "magnetic_order": "none"}, "notes_on_the_results": {"notes": ["The remaining notes are on the crystal's structure and ground state.", "Its volume ends 8% smaller than in the measured structure from which it began. The calculation leaves out thermal and zero-point expansion."]}, "run_times": {"this_property": ["Our DFT code, r²SCAN+rVV10 single point with density of states (33 atoms, 60 k-points, 756-point k-mesh for the density of states): 54 s on 16 vCPUs (AMD EPYC)."]}}